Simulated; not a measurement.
{"formula": "V2AlC", "space_group": "P6_3/mmc", "property": "the elastic constants, and the bulk, shear and Young's moduli", "method": {"name": "small strains, starting from the crystal as relaxed in revTPSS", "program": "VASP 6.6.1", "run_in": "revTPSS", "as_run": ["VASP strained the relaxed crystal, in revTPSS."], "in_general": "The cell is strained slightly along each independent direction, its atoms are relaxed, and the elastic constants are read from the stresses, in the ground state's own method and magnetic order. The moduli are Hill's means for a dense polycrystal at 0 K. They say how a perfect crystal gives at first, and nothing of when it yields or breaks. Our DFT code, VASP or ABINIT gives the forces and stresses, and our own scripts fit the constants to them. Outside our DFT code they also relax the atoms, and they correct VASP's stress for its cutoff."}, "notes": ["VASP strained the relaxed crystal, in revTPSS."], "values": {"bulk_modulus_in_GPa": 184, "shear_modulus_in_GPa": 140, "Young's_modulus_in_GPa": 335}, "structure": {"cell": {"a": 2.882, "c": 13.078}, "sites": [["V", "4f", "1/3", "2/3", 0.5857], ["Al", "2c", "1/3", "2/3", 0.25], ["C", "2a", 0, 0, 0]], "relaxed_in": "revTPSS", "starting_structure": "a calculated one from the Materials Project"}, "notes_on_the_results": {"notes": ["Elastic constants in GPa (atoms relaxed under strains of about 2%, x along a and y in the plane of a and b): C₁₁ = 354, C₁₂ = 80.0, C₁₃ = 112, C₃₃ = 343, C₄₄ = 161.", "A polycrystal, by Hill's mean: bulk modulus 184 GPa, shear modulus 140 GPa, Young's modulus 335 GPa, Poisson's ratio 0.20."]}, "run_times": {"this_calculation": ["The learned potential PET-OMat, finite-difference Hessian to precondition DFT's relaxation, 4 runs (8 atoms): 11 to 13 s each on 4 vCPUs (AMD EPYC), summing to 47 s.", "VASP, revTPSS relaxation in a fixed cell for the elastic constants, 2 runs (8 atoms, 3,174 k-points, 3 steps): 11 to 12 min each on 16 vCPUs (AMD EPYC).", "VASP, revTPSS relaxation in a fixed cell for the elastic constants, 2 runs (8 atoms, 3,174 k-points, 3 steps): 23 to 25 min each on 32 vCPUs (AMD EPYC).", "Together these used 32 vCPU-hours."]}}